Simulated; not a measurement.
{"material": "amorphous SiO₂/largely crystalline HfO₂ with an oxide layer of 50% La and 50% Pr", "family": "dipole layers between amorphous silica and largely crystalline hafnia", "design": {"dopant": "Pr", "codopant": "La", "share": 50}, "added_cations_1e14_per_cm2": {"La": 3.63, "Pr": 3.63}, "method": "Learned potentials made this structure. NEP89 quenched the two films, and PET-MAD relaxed them, and then, with every mass set to 25 u, melted the middle of the stack at 5000 K, held it at 3200 K for 4.5 ps, cooled it to 1400 K in 9 ps and then to 100 K, and relaxed it. r²SCAN in our DFT code at 500 eV (PAW, Γ point, dipole correction) then relaxed it for up to 12 steps, towards 0.12 eV/Å. Atoms tagged 0 stayed where the potentials put them, and those tagged 2 moved as one body. The undoped stacks' and crystalline oxides' values were calculated beforehand in our DFT code, with the same PAW files. A threshold shift is the vacuum step of a blank, which is the same stack with a layer of HfO₂, less this stack's. The learned potential is poor for open 4f shells, so it melted La in place of Pr, and only the DFT relaxation tells the two apart. There Pr is trivalent, with its 4f electrons held in the core, so their levels are left out of the gap.", "check_against_measurements": "This method missed its check: for six elements, differences between mean shifts were 0.32 V off, where 0.25 was allowed and predicting no change gives 0.44. That supports a large change's direction, and not its size. The other quantities are unchecked. No measured shift was compared for Pr.", "limits": "There is no silicon channel, gate metal or fixed charge, and the layer was put at the interface by hand. The potentials have no explicit long-range electrostatics. PET-MAD's energies favour large dipoles more than r²SCAN's do, so it probably exaggerates differences between layers. The slab's free faces can set its gap. The melt's height is fixed by an assumed volume for each oxide, which the added thickness mostly repeats.", "note": "This is one small glass. Its step scatters from glass to glass by 0.6 to 1.2 V, depending on the layer, so only the mean of many is a prediction. A state's shares are as our DFT code divides it among the atoms, and another division would give other shares.", "caution": "Some of these results are doubtful; see the notes after them.", "zero_of_the_shifts": "The blank only adds HfO₂ to HfO₂, which should shift nothing, yet its vacuum step lies 0.26 ± 0.05 V from that of the stack with no layer, for an unknown cause. So the zero of these shifts is unsure by about that much, and those from the blank were mostly more negative than the measured ones.", "threshold_shift_of_all_cells_V": {"mean": -0.665, "standard_error": 0.074, "cells": 126, "mean_from_the_stack_with_no_layer": -0.4}, "r2SCAN": {"vacuum_step_hafnia_less_silica_eV": -0.186, "slab_gap_eV": 3.963, "highest_filled_state_shares": {"Si": 0.03, "O": 0.95, "Hf": 0.0, "La": 0.02, "Pr": 0.0}, "lowest_empty_state_shares": {"Si": 0.0, "O": 0.47, "Hf": 0.49, "La": 0.02, "Pr": 0.01}, "threshold_shift_V": -0.21, "largest_force_left_eV_per_angstrom": 0.221, "dopants": {"La": {"effective_coordination_number": 5.73, "oxygen_bond_angstrom": 2.468, "share_of_its_oxygens_on_Si": 0.54, "share_of_its_oxygens_on_Hf": 0.54}, "Pr": {"effective_coordination_number": 6.17, "oxygen_bond_angstrom": 2.425, "share_of_its_oxygens_on_Si": 0.41, "share_of_its_oxygens_on_Hf": 0.59}}, "Si_O_Si_bridges": 41, "oxygens_on_one_Si": 14, "O_O_bonds": 0}, "structure_from_the_learned_potentials": {"cell_angstrom": [10.5, 10.5, 31.0], "elements": "Si O O Si Si Si Si O O Si Si O Si O O O O O O Si O O Si O O O O Si O Si O Si O O O O O O Si O O O Si O Si O Si Si O Si O Si Si O O Si O O O O O O O Si O Si O O O O O O O O O O Hf O O O O O O Hf Hf O Hf Hf Hf Hf O Hf O O Hf Hf Hf O O O O O O Hf Hf O O O O O O O Hf O O Hf O O O O O Hf O Hf O O O O O O O Hf O Hf O Hf Hf O O O Hf O Hf Hf O O O La La Pr Pr O O La O Pr O O Pr O O La O O", "tags": "11100111110010101000110110011010100010101011100001110010100110110111010111121121121111111211121121112122112111212211122121112212122112112111221111111111111111111111", "positions_angstrom": [[8.715, 1.205, 13.216], [9.538, 0.399, 14.408], [3.625, 7.872, 11.758], [3.596, 3.694, 6.848], [5.059, 10.08, 8.668], [7.852, 4.815, 12.289], [1.247, 4.339, 15.718], [7.5, 1.903, 13.985], [0.512, 4.405, 11.798], [8.917, 9.875, 15.544], [6.963, 6.134, 8.435], [6.933, 4.547, 8.726], [9.313, 9.789, 11.163], [4.485, 0.013, 5.457], [6.335, 4.767, 12.709], [4.47, 0.942, 7.972], [1.863, 2.193, 12.328], [0.477, 1.61, 8.115], [4.698, 9.013, 7.52], [1.615, 8.083, 7.307], [3.468, 5.567, 13.214], [10.312, 5.82, 9.575], [4.222, 6.594, 6.801], [10.289, 9.144, 12.252], [8.113, 3.848, 10.96], [10.227, 4.294, 7.457], [6.672, 10.283, 8.834], [4.76, 8.984, 11.557], [0.904, 3.511, 14.339], [5.058, 1.201, 6.454], [9.86, 2.166, 12.625], [3.952, 9.093, 6.056], [10.094, 0.061, 9.973], [4.401, 7.62, 5.52], [2.312, 8.982, 6.098], [0.42, 6.954, 7.234], [0.435, 5.751, 15.572], [8.428, 6.353, 7.733], [4.312, 3.02, 9.8], [5.656, 6.439, 7.543], [9.665, 8.445, 15.434], [4.059, 3.789, 8.395], [3.402, 2.555, 11.904], [3.612, 1.67, 10.499], [7.293, 3.303, 9.669], [4.502, 2.638, 6.004], [7.608, 0.792, 7.935], [0.862, 3.185, 7.932], [8.03, 2.126, 8.807], [7.363, 7.607, 11.018], [7.301, 9.718, 15.354], [1.001, 5.013, 10.366], [9.959, 5.845, 7.973], [2.048, 3.235, 6.832], [6.239, 8.396, 11.875], [10.395, 0.1, 8.369], [6.642, 6.965, 9.757], [1.39, 3.783, 9.359], [3.802, 5.15, 6.199], [4.533, 9.537, 10.06], [4.309, 2.436, 13.214], [8.996, 0.065, 7.506], [8.263, 0.271, 11.97], [2.736, 6.599, 12.275], [0.916, 9.347, 8.108], [0.608, 3.142, 12.808], [5.868, 2.668, 10.044], [4.354, 10.122, 12.605], [6.688, 1.162, 6.619], [2.083, 6.101, 10.841], [2.917, 7.122, 7.716], [8.951, 4.7, 13.446], [3.643, 10.452, 21.42], [3.87, 2.455, 21.391], [9.275, 7.698, 21.885], [6.724, 0.324, 25.543], [8.667, 7.622, 19.925], [0.656, 1.616, 18.947], [8.653, 6.1, 23.902], [1.483, 3.423, 20.757], [10.449, 8.461, 19.429], [9.918, 4.06, 23.161], [7.378, 4.522, 15.898], [3.889, 8.959, 20.072], [10.048, 10.355, 18.743], [8.039, 9.399, 19.006], [2.771, 9.76, 16.764], [7.482, 3.401, 19.812], [0.087, 2.411, 22.064], [5.251, 5.9, 24.412], [1.527, 5.288, 18.643], [5.625, 2.354, 22.468], [5.333, 2.466, 15.982], [3.564, 9.492, 24.37], [5.713, 5.853, 20.674], [10.288, 5.984, 22.665], [7.59, 7.678, 23.196], [2.695, 10.462, 14.927], [1.246, 0.812, 21.467], [2.58, 7.627, 19.124], [6.636, 4.902, 25.386], [0.858, 9.689, 17.326], [0.356, 7.601, 23.666], [5.484, 9.943, 24.352], [1.978, 6.34, 20.451], [7.018, 8.401, 21.316], [7.397, 2.767, 23.453], [5.996, 6.386, 22.604], [8.534, 7.111, 17.858], [2.977, 7.816, 21.7], [1.975, 2.563, 23.287], [9.225, 10.432, 20.868], [2.728, 0.635, 23.115], [6.049, 7.971, 24.522], [7.679, 5.849, 20.066], [7.32, 5.528, 17.548], [5.913, 4.62, 18.725], [6.369, 0.356, 22.735], [4.609, 4.187, 23.389], [7.144, 2.124, 18.197], [3.497, 6.632, 24.914], [2.943, 4.015, 22.344], [3.661, 5.255, 20.693], [2.615, 1.472, 20.011], [8.532, 9.358, 23.814], [9.876, 0.892, 23.258], [0.002, 5.907, 20.653], [8.888, 2.487, 25.492], [5.164, 7.411, 19.444], [1.824, 5.726, 22.88], [4.444, 1.378, 23.939], [0.263, 3.691, 18.961], [5.546, 10.128, 19.371], [8.166, 1.016, 24.373], [6.262, 4.03, 21.321], [10.171, 9.512, 22.557], [8.29, 4.143, 24.587], [6.713, 1.767, 20.746], [2.929, 10.292, 18.871], [3.652, 2.475, 18.594], [2.447, 7.759, 23.67], [1.442, 9.69, 23.418], [7.117, 10.327, 20.662], [5.23, 1.698, 17.754], [5.819, 6.635, 16.752], [9.366, 3.02, 20.54], [0.474, 3.446, 16.871], [3.806, 5.833, 17.712], [5.012, 4.443, 14.434], [1.931, 9.811, 12.963], [0.511, 7.35, 17.284], [2.82, 4.568, 15.99], [2.905, 7.854, 16.541], [8.619, 2.728, 16.122], [8.452, 8.63, 10.452], [5.388, 0.683, 14.409], [9.057, 0.246, 16.953], [1.601, 7.408, 13.143], [6.422, 8.794, 17.396], [4.793, 10.442, 16.772], [3.735, 3.936, 11.053], [9.956, 6.828, 13.644], [8.859, 4.161, 18.27], [8.147, 6.46, 11.861]]}, "structure_after_r2SCAN": {"cell_angstrom": [10.5, 10.5, 31.0], "elements": "Si O O Si Si Si Si O O Si Si O Si O O O O O O Si O O Si O O O O Si O Si O Si O O O O O O Si O O O Si O Si O Si Si O Si O Si Si O O Si O O O O O O O Si O Si O O O O O O O O O O Hf O O O O O O Hf Hf O Hf Hf Hf Hf O Hf O O Hf Hf Hf O O O O O O Hf Hf O O O O O O O Hf O O Hf O O O O O Hf O Hf O O O O O O O Hf O Hf O Hf Hf O O O Hf O Hf Hf O O O La La Pr Pr O O La O Pr O O Pr O O La O O", "tags": "11100111110010101000110110011010100010101011100001110010100110110111010111121121121111111211121121112122112111212211122121112212122112112111221111111111111111111111", "positions_angstrom": [[8.509, 1.228, 13.144], [9.241, 0.413, 14.382], [4.063, 7.399, 11.539], [3.596, 3.694, 6.848], [5.059, 10.08, 8.668], [7.778, 4.853, 12.319], [1.06, 4.382, 15.696], [7.214, 1.863, 13.841], [0.41, 4.452, 11.768], [8.604, 9.809, 15.417], [6.963, 6.134, 8.435], [6.933, 4.547, 8.726], [9.274, 9.816, 11.135], [4.485, 0.013, 5.457], [6.262, 4.806, 12.76], [4.47, 0.942, 7.972], [1.685, 2.235, 12.218], [0.477, 1.61, 8.115], [4.698, 9.013, 7.52], [1.615, 8.083, 7.307], [3.176, 5.475, 13.231], [10.276, 5.82, 9.57], [4.222, 6.594, 6.801], [10.183, 9.214, 12.304], [8.028, 3.862, 10.993], [10.227, 4.294, 7.457], [6.672, 10.283, 8.834], [4.758, 8.83, 11.499], [0.876, 3.549, 14.296], [5.058, 1.201, 6.454], [9.709, 2.202, 12.682], [3.952, 9.093, 6.056], [10.125, 0.075, 9.981], [4.401, 7.62, 5.52], [2.312, 8.982, 6.098], [0.42, 6.954, 7.234], [0.378, 5.856, 15.474], [8.428, 6.353, 7.733], [4.292, 3.022, 9.801], [5.656, 6.439, 7.543], [9.43, 8.422, 15.281], [4.059, 3.789, 8.395], [3.249, 2.563, 11.842], [3.505, 1.688, 10.442], [7.267, 3.298, 9.676], [4.502, 2.638, 6.004], [7.608, 0.792, 7.935], [0.862, 3.185, 7.932], [8.03, 2.126, 8.807], [7.388, 7.644, 10.991], [6.996, 9.62, 15.194], [0.965, 5.014, 10.345], [9.959, 5.845, 7.973], [2.048, 3.235, 6.832], [6.333, 8.549, 11.814], [10.395, 0.1, 8.369], [6.655, 6.978, 9.75], [1.39, 3.783, 9.359], [3.802, 5.15, 6.199], [4.5, 9.529, 10.053], [4.11, 2.313, 13.163], [8.996, 0.065, 7.506], [8.189, 0.329, 11.833], [2.801, 6.597, 12.163], [0.916, 9.347, 8.108], [0.451, 3.199, 12.799], [5.839, 2.641, 10.032], [4.131, 9.819, 12.596], [6.688, 1.162, 6.619], [2.057, 6.093, 10.771], [2.917, 7.122, 7.716], [8.915, 4.731, 13.443], [3.262, 10.678, 21.338], [3.436, 2.681, 21.367], [8.833, 7.984, 21.847], [6.306, 0.592, 25.494], [8.433, 7.695, 19.867], [0.301, 1.766, 18.886], [8.236, 6.368, 23.854], [1.081, 3.71, 20.678], [10.192, 8.627, 19.382], [9.5, 4.328, 23.112], [7.005, 4.618, 15.784], [3.564, 9.158, 20.022], [9.717, 10.467, 18.666], [7.748, 9.483, 19.07], [2.455, 9.87, 16.694], [7.106, 3.601, 19.769], [-0.303, 2.676, 22.016], [4.834, 6.169, 24.363], [1.077, 5.535, 18.564], [5.216, 2.606, 22.408], [5.347, 2.322, 15.974], [3.147, 9.76, 24.322], [5.354, 6.094, 20.642], [9.872, 6.252, 22.631], [7.173, 7.947, 23.147], [2.487, 10.604, 14.876], [0.89, 1.104, 21.424], [2.294, 7.823, 19.051], [6.219, 5.17, 25.337], [0.536, 9.86, 17.242], [-0.061, 7.869, 23.618], [5.066, 10.211, 24.303], [1.574, 6.589, 20.365], [6.497, 8.68, 21.344], [6.98, 3.035, 23.404], [5.615, 6.596, 22.562], [8.25, 7.226, 17.792], [2.571, 8.065, 21.633], [1.558, 2.832, 23.238], [8.88, 10.695, 20.827], [2.311, 0.903, 23.066], [5.632, 8.239, 24.474], [7.327, 6.025, 20.092], [7.001, 5.665, 17.409], [5.625, 4.822, 18.632], [5.952, 0.624, 22.686], [4.192, 4.455, 23.34], [6.876, 2.184, 18.225], [3.08, 6.9, 24.865], [2.533, 4.276, 22.288], [3.274, 5.522, 20.621], [2.27, 1.654, 19.944], [8.115, 9.626, 23.765], [9.459, 1.16, 23.209], [-0.437, 6.232, 20.606], [8.471, 2.756, 25.443], [4.875, 7.648, 19.351], [1.407, 5.994, 22.831], [4.027, 1.646, 23.89], [-0.115, 3.846, 18.85], [5.269, 10.391, 19.253], [7.748, 1.284, 24.324], [5.822, 4.251, 21.226], [9.751, 9.775, 22.535], [7.873, 4.411, 24.538], [6.329, 1.985, 20.72], [2.628, 10.47, 18.793], [3.454, 2.561, 18.565], [2.03, 8.027, 23.621], [1.025, 9.958, 23.37], [6.8, 10.536, 20.642], [4.976, 1.626, 17.807], [5.515, 6.808, 16.689], [8.992, 3.261, 20.475], [0.15, 3.566, 16.798], [3.501, 6.012, 17.665], [4.807, 4.352, 14.374], [1.787, 10.057, 12.852], [0.199, 7.496, 17.174], [2.63, 4.544, 16.075], [2.501, 7.969, 16.45], [8.062, 2.704, 16.091], [8.528, 8.599, 10.393], [5.139, 0.553, 14.404], [8.608, 0.096, 16.889], [1.771, 7.671, 12.854], [6.213, 8.908, 17.394], [4.514, 10.399, 16.706], [3.72, 3.938, 11.057], [10.08, 6.846, 13.484], [8.478, 4.298, 18.171], [8.104, 6.485, 11.876]]}, "notes_on_the_results": {"known_limit": "Where our DFT code holds a lanthanide's 4f shell in the core, it uses pslibrary's PAW files with an added f projector. That projector was set by agreement with VASP, so a repeat in VASP isn't wholly independent. "}, "run_times": ["melt and quench of 2 cells with the learned potential PET-MAD, 64 runs (164 atoms): 2,612 to 6,873 s each on 4 vCPUs (AMD EPYC, Intel Xeon).", "r²SCAN relaxation in our DFT code, 126 runs (164 atoms): 172 to 1,145 s each on 16 vCPUs (AMD EPYC, Intel Xeon).", "HSE06 single point in our DFT code, 4 runs (164 atoms): 485 to 807 s each on 16 vCPUs (AMD EPYC, Intel Xeon)."]}